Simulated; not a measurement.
{"film": "amorphous Al₂SiO₅", "guest": "Hf", "charge": "+3", "method": "Plane-wave PAW DFT in our DFT code, at Γ, in fixed periodic cells with one added atom of the guest. Many starts were proposed by a learned potential, and r²SCAN found every structure here, with a cutoff of 330 eV, coarse grids and a held total spin. Energies are single points at those structures, with a free spin and the program's search for lower electronic states, in r²SCAN, r²SCAN+rVV10 and PBEsol at 570 eV, and in HSE06 and DD-PBE0 at 510 eV. (The cutoffs are smooth, and the program's warnings quote their upper ends, 10% higher.) Another method may prefer another site, spin or path than r²SCAN's. DD-PBE0 is PBE0 with 1/ε∞ of exact exchange, here 0.39. A full shell with a wide gap was tested for a magnetic state only in r²SCAN. There is no spin–orbit coupling, and no thermal or zero-point term. A cell's highest filled and lowest empty Kohn–Sham levels are given where they lie at the guest, shifted for its images, which can put them outside the gap.", "cells": "The film is modelled by 6 periodic cells, with no surface, which were chosen from 8 for a low energy, a wide gap and few dangling bonds. First the learned potential PET-MAD-S 1.6 quenched them from the melt at a median rate of about 70 K/ps, with springs to keep hot anions from pairing. r²SCAN, in an earlier build of our DFT code, then aged each by keeping whichever of over 100 local disturbances lowered it, and r²SCAN+rVV10 relaxed it to zero stress. This record uses 2 of them.", "check_against_measurements": "This film and charge haven't been checked. In the method's main check, which it missed, singly charged ions' barriers in SiO₂ and As₂Se₃ were about a quarter too low. Six looser comparisons were from 56% too low to 31% too high, and four disputed or doubtful measurements were missed by factors of 2 to 9.", "known_errors": "Cells' barriers scatter by a median 21% of their mean. A missed chain leaves a barrier too high, and a missed site too low. Searched twice as hard from another seed, 11 barriers under 2.8 eV moved by a mean of 7% (37% at worst). Higher ones are usually too high: 11 moved by a mean of 12% (39% at worst), mostly downwards. The RPA, at r²SCAN's structures, differed from 113 full shells' barriers by a mean of 4%, and VASP's r²SCAN from 14 barriers by 1%. In cells four times as large, 9 barriers at charge +1 moved by a mean of 1.4%, and 3 other saddles weren't found again. Real films have rarer and deeper traps, and other defects, than a few small cells do.", "film_alone": {"atoms_in_a_cell": {"Al": 28, "O": 70, "Si": 14}, "density_g_per_cm3": 2.85, "r²SCAN_permittivity_at_Γ_as_a_median_of_three_cells": {"static": 6.53, "optical": 2.55}, "gap_at_Γ_eV": {"r²SCAN": 4.64, "r²SCAN+rVV10": 4.55, "PBEsol": 3.92, "HSE06": 5.75, "DD-PBE0": 7.94}}, "definitions": "A cell's barrier is the highest top on the lowest chain of hops found that takes the guest from its lowest site to a site at least 10 Å away, and counts from the lowest site. The search, in r²SCAN, pulled the guest from the low sites in many directions, ran elastic bands between some of them, converged the saddles that mattered, and relaxed to both sides of each. The other methods were run only at the first site and r²SCAN's one or two highest tops, so they can miss their own highest. It's that atom's own barrier, with no field and no other defect. The charge is the whole cell's, and the barrier has no correction for its images. The film's strain energy is that of its atoms as they stand, with the guest taken away, over the untouched film. Its lasting change compares the last site with the first, each emptied and relaxed. Two of the film's atoms count as bonded up to 0.33 Å over their covalent radii's sum, unless both are Si, Ge, B or P and they share two or more N, O or C neighbours. A bond is listed as broken or made only if their distance also changes by over 0.5 Å, and a metal's contacts with metals, Si or Ge aren't listed.", "this_charge's_mean_energy_over_the_stablest_at_mid-gap_eV": {"r²SCAN": 0.0, "HSE06": 0.0}, "mean_barrier_eV": {"r²SCAN": 3.89, "r²SCAN+rVV10": 3.91, "PBEsol": 3.61, "HSE06": 3.81, "DD-PBE0": 3.85}, "methods_spread_percent_of_r²SCAN's": 8, "methods_agree_on_the_cells'_order": true, "rates": {"about": "log₁₀ of the rate a second of such a move, from each method's mean barrier, with an assumed prefactor of 10¹³ a second, no field, and the film and the charge unchanged. An error of 0.2 eV is 1.5 powers of ten at 400 °C.", "100 °C": {"r²SCAN": -39.5, "r²SCAN+rVV10": -39.8, "PBEsol": -35.8, "HSE06": -38.5, "DD-PBE0": -39.0, "r²SCAN's_slowest_and_fastest_cells": [-41.1, -38.0]}, "400 °C": {"r²SCAN": -16.1, "r²SCAN+rVV10": -16.3, "PBEsol": -14.0, "HSE06": -15.5, "DD-PBE0": -15.8, "r²SCAN's_slowest_and_fastest_cells": [-17.0, -15.3]}}, "by_cell": {"cell 1": {"search": "5 paths that a learned potential proposed, 248 pulls (14 of them drawing together atoms of the film that had lost a bond) and 10 bands met 142 sites and 23 converged saddles, in 11,177 force calls, of which the last 7,361 gained little or nothing.", "barrier_eV": {"r²SCAN": 4.0, "r²SCAN+rVV10": 4.03, "PBEsol": 3.72, "HSE06": 3.83, "DD-PBE0": 3.84, "r²SCAN in VASP 6.6.1": 3.99}, "r²SCAN": {"lowest_site": {"film's_bonds_changed": {"broken": {"Al–O": 6, "Si–O": 1}, "made": {"Al–O": 6, "Si–O": 1}}, "neighbours_Å": "O 2.06, O 2.15, O 2.17, O 2.19, O 2.20, O 2.89", "guest's_Bader_charge_e": 2.22, "cell's_moment_μB": 1.0, "guest's_Hirshfeld_moment_μB": 0.68, "highest_filled_level": {"over_the_film's_valence_edge_eV": 1.87, "share_on_the_guest": 0.61}, "film's_strain_energy_eV": 6.87, "atoms_within_3.6_Å_of_the_guest_xyz": "O 0.32 -0.80 1.88; O 1.17 -1.36 -1.18; O -1.34 1.65 -0.46; O -0.80 -0.05 -2.04; O 0.60 1.67 1.29; O -0.95 -2.71 0.29; Si -2.00 1.06 -1.88; Al 1.50 0.58 2.48; Al 0.38 -1.09 -2.81; Al -1.41 2.64 1.04; O 2.94 -0.09 1.47; Al 0.20 -2.75 1.90; O -2.28 1.49 2.07; O 1.99 -2.63 1.09"}, "highest_top": {"distance_from_the_lowest_site_Å": 7.7, "film's_bonds_changed_since_then": {"broken": {"Al–O": 8}, "made": {"Al–O": 4, "Si–O": 1}}, "neighbours_Å": "O 2.07, O 2.15, O 2.16, O 2.19, O 2.32, O 2.38", "guest's_Bader_charge_e": 2.18, "cell's_moment_μB": 1.0, "guest's_Hirshfeld_moment_μB": 0.73, "highest_filled_level": {"over_the_film's_valence_edge_eV": 1.3, "share_on_the_guest": 0.66}, "film's_strain_energy_eV": 6.88, "atoms_within_3.6_Å_of_the_guest_xyz": "O 1.06 -1.76 -0.19; O -2.00 0.72 -0.31; O -1.37 -1.58 -0.56; O 1.73 0.76 1.12; O 0.98 1.86 -0.98; O -0.44 2.12 1.00; Si 1.17 2.20 0.64; Si -2.41 -0.54 -1.26; Si -0.19 -2.77 -0.51; Al -1.65 2.52 -0.38; Al 3.04 -0.43 0.68; O 2.98 -0.23 -1.20; O 0.20 -1.30 3.05; O -2.13 -0.02 -2.72"}, "hops": [{"top_eV": 0.64, "top_is": "the highest point of a pull or a band, as no saddle converged", "neighbours_at_the_top_Å": "O 2.03, O 2.18, O 2.26, O 2.27, O 2.44, O 2.59, O 2.71", "next_site_eV": 0.07, "neighbours_there_Å": "O 2.09, O 2.14, O 2.16, O 2.17, O 2.21, O 2.96", "guest_moves_Å": 0.1, "film's_largest_move_Å": 0.9}, {"top_eV": 3.28, "neighbours_at_the_top_Å": "O 2.03, O 2.06, O 2.08, O 2.18, O 2.42", "next_site_eV": 1.67, "neighbours_there_Å": "O 2.14, O 2.18, O 2.19, O 2.24, O 2.25, O 2.28", "guest_moves_Å": 3.8, "film's_largest_move_Å": 2.2, "lesser_sites_passed": 5}, {"top_eV": 2.59, "neighbours_at_the_top_Å": "O 2.08, O 2.12, O 2.23, O 2.45, O 2.48, O 2.53", "next_site_eV": 1.28, "neighbours_there_Å": "O 2.10, O 2.12, O 2.21, O 2.21, O 2.23, O 2.23", "guest_moves_Å": 2.8, "film's_largest_move_Å": 1.0, "lesser_sites_passed": 1}, {"top_eV": 3.22, "neighbours_at_the_top_Å": "O 1.98, O 2.07, O 2.11, O 2.11, O 2.60, O 2.77, Al 2.95", "next_site_eV": 0.72, "neighbours_there_Å": "O 2.16, O 2.19, O 2.20, O 2.24, O 2.28, O 2.31, O 2.53", "guest_moves_Å": 2.9, "film's_largest_move_Å": 1.1, "lesser_sites_passed": 1}, {"top_eV": 1.91, "neighbours_at_the_top_Å": "O 2.11, O 2.13, O 2.15, O 2.19, O 2.29, O 2.41", "next_site_eV": 0.78, "neighbours_there_Å": "O 2.11, O 2.13, O 2.16, O 2.18, O 2.28, O 2.45", "guest_moves_Å": 0.7, "film's_largest_move_Å": 1.7, "lesser_sites_passed": 1}, {"top_eV": 4.0, "neighbours_at_the_top_Å": "O 2.07, O 2.15, O 2.16, O 2.19, O 2.32, O 2.38", "next_site_eV": 0.36, "neighbours_there_Å": "O 2.03, O 2.16, O 2.24, O 2.24, O 2.50, O 2.51", "guest_moves_Å": 6.2, "film's_largest_move_Å": 1.1, "lesser_sites_passed": 5}], "film's_bonds_changed_at_the_end": {"broken": {"Al–O": 1}, "made": {"Al–O": 1}}, "lasting_change_in_the_film_eV": 0.0}}, "cell 2": {"search": "6 paths that a learned potential proposed, 260 pulls and 11 bands met 159 sites and 33 converged saddles, in 12,774 force calls, of which the last 4,972 gained little or nothing.", "barrier_eV": {"r²SCAN": 3.78, "r²SCAN+rVV10": 3.78, "PBEsol": 3.5, "HSE06": 3.79, "DD-PBE0": 3.86}, "r²SCAN": {"lowest_site": {"film's_bonds_changed": {"broken": {"Al–O": 5}, "made": {"Al–O": 2}}, "neighbours_Å": "O 2.04, O 2.08, O 2.10, O 2.18, O 2.21, O 2.25, O 2.57", "guest's_Bader_charge_e": 2.75, "cell's_moment_μB": 1.0, "guest's_Hirshfeld_moment_μB": 0.01, "film's_strain_energy_eV": 10.16, "atoms_within_3.6_Å_of_the_guest_xyz": "O -1.39 1.35 0.65; O -1.85 -0.55 -0.77; O -0.31 -1.14 1.73; O 0.29 -2.11 -0.45; O 2.19 -0.18 0.27; O 0.97 1.80 0.93; O 0.35 -0.69 -2.45; Si 2.40 1.08 1.33; Al 0.46 -2.77 1.21; Al -0.49 2.81 1.17; Si 0.23 -2.26 -2.09; Al -2.95 0.90 -0.33; Si -1.00 -0.85 3.20; Al -2.50 -2.11 -1.23; O 2.14 -2.35 1.65"}, "highest_top": {"distance_from_the_lowest_site_Å": 6.3, "film's_bonds_changed_since_then": {"broken": {"Al–O": 4}, "made": {"Al–O": 7}}, "neighbours_Å": "O 1.97, O 2.10, O 2.11, O 2.25, O 2.30, O 2.90, O 2.92", "guest's_Bader_charge_e": 2.19, "cell's_moment_μB": 1.0, "guest's_Hirshfeld_moment_μB": 0.7, "highest_filled_level": {"over_the_film's_valence_edge_eV": 1.1, "share_on_the_guest": 0.62}, "film's_strain_energy_eV": 7.84, "atoms_within_3.6_Å_of_the_guest_xyz": "O -0.57 -1.21 -1.45; O 0.96 -1.83 0.37; O -0.15 1.83 1.04; O 1.77 0.30 1.36; O -2.02 0.77 -0.77; Al 1.10 -1.99 -1.50; Si 1.11 1.58 2.07; O 2.28 -0.71 -1.63; O 0.02 2.39 -1.68; Al -2.15 -0.69 -1.95; Al -0.70 2.92 -0.19; Al 2.31 -1.44 1.54; O -2.18 -0.14 2.63; Al 0.12 -2.96 1.79"}, "hops": [{"top_eV": 2.4, "top_is": "the highest point of a pull or a band, as no saddle converged", "neighbours_at_the_top_Å": "O 2.00, O 2.06, O 2.26, O 2.34, O 2.36, O 2.51, O 2.59, O 2.94", "next_site_eV": 0.97, "neighbours_there_Å": "O 2.03, O 2.08, O 2.34, O 2.37, O 2.47, O 2.54, O 2.87", "guest_moves_Å": 1.5, "film's_largest_move_Å": 1.4}, {"top_eV": 1.67, "neighbours_at_the_top_Å": "O 2.04, O 2.19, O 2.29, O 2.32, O 2.36, O 2.65, O 2.99, O 3.00", "next_site_eV": 1.05, "neighbours_there_Å": "O 2.16, O 2.21, O 2.24, O 2.29, O 2.35, O 2.40, O 2.45", "guest_moves_Å": 0.5, "film's_largest_move_Å": 1.8, "lesser_sites_passed": 1}, {"top_eV": 3.07, "neighbours_at_the_top_Å": "O 2.02, O 2.14, O 2.29, O 2.42, O 2.46, O 2.46", "next_site_eV": 2.59, "neighbours_there_Å": "O 2.00, O 2.11, O 2.18, O 2.29, O 2.49, O 2.64", "guest_moves_Å": 3.0, "film's_largest_move_Å": 0.9, "lesser_sites_passed": 1}, {"top_eV": 2.9, "neighbours_at_the_top_Å": "O 2.04, O 2.22, O 2.26, O 2.27, O 2.43, O 2.43, O 2.79", "next_site_eV": 1.86, "neighbours_there_Å": "O 2.03, O 2.11, O 2.16, O 2.23, O 2.29, O 2.50", "guest_moves_Å": 1.3, "film's_largest_move_Å": 1.3, "lesser_sites_passed": 1}, {"top_eV": 3.78, "neighbours_at_the_top_Å": "O 1.97, O 2.10, O 2.11, O 2.25, O 2.30, O 2.90, O 2.92", "next_site_eV": 1.4, "neighbours_there_Å": "O 2.08, O 2.09, O 2.14, O 2.31, O 2.31, O 2.65", "guest_moves_Å": 5.0, "film's_largest_move_Å": 1.4, "lesser_sites_passed": 3}, {"top_eV": 2.65, "neighbours_at_the_top_Å": "O 2.03, O 2.05, O 2.13, O 2.33, O 2.94", "next_site_eV": 1.95, "neighbours_there_Å": "O 2.00, O 2.17, O 2.20, O 2.21, O 2.29, O 2.37", "guest_moves_Å": 2.2, "film's_largest_move_Å": 0.8}], "film's_bonds_changed_at_the_end": {"broken": {"Al–O": 3}, "made": {"Al–O": 6}}, "lasting_change_in_the_film_eV": -0.46}}}, "doubts": ["Some of these results are doubtful; see the notes after them."], "notes_on_the_results": {"doubts": ["At the lowest site in cell 2, in PBEsol, an electron lies in the film, away from the guest.", "At the lowest site in cell 2, in r²SCAN, r²SCAN+rVV10, HSE06 and DD-PBE0, much of the spin lies in the film, away from the guest.", "In cell 2 the guest leaves the film damaged, so a lower way probably exists, which may be a collective one."]}, "run_times": ["further relaxations at one charge, in r²SCAN at the searches' cutoff, in our DFT code, 2 runs (113 atoms): 105 to 130 s each on one H100.", "a stretch of the search for hops, in r²SCAN at the searches' cutoff, in our DFT code, 4 runs (113 atoms): 587 to 1,529 s each on one H100.", "searches for saddles and their ends with a learned potential, and not DFT, 4 runs (113 atoms): 457 to 614 s each on one shared H100.", "saddles from proposed paths, in r²SCAN at the searches' cutoff, in our DFT code, 2 runs (113 atoms): 159 to 238 s each on one H100.", "bands that could complete a lower chain, in r²SCAN at the searches' cutoff, in our DFT code, 2 runs (113 atoms): 41 to 94 s each on one H100.", "single points in r²SCAN, with the search for lower states, in our DFT code, 8 runs (112 to 113 atoms): 81 to 1,229 s each on 8 vCPUs (AMD EPYC 9755).", "single points in r²SCAN, then r²SCAN+rVV10, then PBEsol, with the search for lower states, in our DFT code, 4 runs (113 atoms): 186 to 275 s each on 8 vCPUs (AMD EPYC 9755).", "single points in HSE06, then DD-PBE0, with the search for lower states, in our DFT code, 4 runs (113 atoms): 22 to 33 s each on one H100.", "relaxations of the film with the guest taken out, in r²SCAN at the searches' cutoff, in our DFT code, 2 runs (112 atoms): 323 to 378 s each on 4 vCPUs (AMD EPYC 9755)."]}